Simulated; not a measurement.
{"material": "amorphous SiO₂/largely crystalline HfO₂ with an oxide layer of Ho", "family": "dipole layers between amorphous silica and largely crystalline hafnia", "design": {"dopant": "Ho", "codopant": null, "share": 50}, "added_cations_1e14_per_cm2": {"Ho": 7.26}, "method": "Learned potentials made this structure. NEP89 quenched the two films, and PET-MAD relaxed them, and then, with every mass set to 25 u, melted the middle of the stack at 5000 K, held it at 3200 K for 4.5 ps, cooled it to 1400 K in 9 ps and then to 100 K, and relaxed it. r²SCAN in our DFT code at 500 eV (PAW, Γ point, dipole correction) then relaxed it for up to 12 steps, towards 0.12 eV/Å. Atoms tagged 0 stayed where the potentials put them, and those tagged 2 moved as one body. The undoped stacks' and crystalline oxides' values were calculated beforehand in our DFT code, with the same PAW files. A threshold shift is the vacuum step of a blank, which is the same stack with a layer of HfO₂, less this stack's. The learned potential is poor for open 4f shells, so it melted Y in place of Ho, and only the DFT relaxation tells the two apart. There Ho is trivalent, with its 4f electrons held in the core, so their levels are left out of the gap.", "check_against_measurements": "This method missed its check: for six elements, differences between mean shifts were 0.32 V off, where 0.25 was allowed and predicting no change gives 0.44. That supports a large change's direction, and not its size. The other quantities are unchecked. No measured shift was compared for Ho.", "limits": "There is no silicon channel, gate metal or fixed charge, and the layer was put at the interface by hand. The potentials have no explicit long-range electrostatics. PET-MAD's energies favour large dipoles more than r²SCAN's do, so it probably exaggerates differences between layers. The slab's free faces can set its gap. The melt's height is fixed by an assumed volume for each oxide, which the added thickness mostly repeats.", "note": "This is one small glass. Its step scatters from glass to glass by 0.6 to 1.2 V, depending on the layer, so only the mean of many is a prediction. A state's shares are as our DFT code divides it among the atoms, and another division would give other shares.", "caution": "Some of these results are doubtful; see the notes after them.", "zero_of_the_shifts": "The blank only adds HfO₂ to HfO₂, which should shift nothing, yet its vacuum step lies 0.26 ± 0.05 V from that of the stack with no layer, for an unknown cause. So the zero of these shifts is unsure by about that much, and those from the blank were mostly more negative than the measured ones.", "threshold_shift_of_all_cells_V": {"mean": -0.288, "standard_error": 0.065, "cells": 128, "mean_from_the_stack_with_no_layer": -0.023}, "r2SCAN": {"vacuum_step_hafnia_less_silica_eV": -1.154, "slab_gap_eV": 4.254, "highest_filled_state_shares": {"O": 0.96, "Si": 0.0, "Hf": 0.04, "Ho": 0.0}, "lowest_empty_state_shares": {"O": 0.48, "Si": 0.02, "Hf": 0.31, "Ho": 0.18}, "threshold_shift_V": 0.607, "largest_force_left_eV_per_angstrom": 0.051, "dopants": {"Ho": {"effective_coordination_number": 5.42, "oxygen_bond_angstrom": 2.262, "share_of_its_oxygens_on_Si": 0.5, "share_of_its_oxygens_on_Hf": 0.72}}, "Si_O_Si_bridges": 38, "oxygens_on_one_Si": 20, "O_O_bonds": 0}, "structure_from_the_learned_potentials": {"cell_angstrom": [10.5, 10.5, 29.0], "elements": "O O Si Si O O O O O Si O O O Si Si Si O O Si O Si O O Si O Si O Si O O O O O O O Si Si O Si O Si Si Si O O O Si Si O Si O O O O Si O O Si O O O O O O Si O O O O O Si O Hf O O O O Hf Hf Hf O O O O O Hf O Hf O Hf O O O O Hf Hf O O Hf O O O Hf Hf Hf O O O O Hf O O Hf O O Hf Hf O O O O O O O O Hf O Hf O O O O Hf O O O Hf Hf O Hf O O Hf O O O Ho O Ho Ho O O Ho O Ho Ho O O O O Ho Ho O O", "tags": "01011100010100111110101100111011011000000010000101000001101110110101001122121222111121212111222212121112122211222112112212211112111212212221121211111111111111111111", "positions_angstrom": [[4.548, 9.423, 6.19], [9.842, 3.434, 9.278], [1.286, 8.733, 8.799], [0.327, 2.212, 9.746], [7.436, 9.709, 13.59], [3.584, 0.328, 10.154], [8.358, 1.677, 8.36], [8.595, 7.397, 7.653], [8.01, 4.345, 7.465], [3.973, 6.301, 10.166], [7.079, 8.586, 5.7], [2.547, 0.741, 13.363], [4.397, 6.359, 8.576], [4.321, 5.8, 7.08], [4.559, 7.211, 14.865], [6.261, 0.229, 13.719], [9.218, 8.978, 9.961], [7.24, 6.92, 12.121], [8.577, 6.122, 11.615], [0.946, 1.65, 8.342], [9.375, 7.557, 9.102], [2.76, 8.645, 8.111], [5.947, 1.391, 9.603], [2.739, 3.768, 11.106], [8.089, 6.135, 5.474], [7.242, 4.876, 6.12], [10.108, 1.01, 10.578], [4.324, 1.624, 9.658], [6.744, 1.842, 13.821], [6.336, 0.711, 5.218], [3.524, 7.713, 10.732], [9.779, 6.72, 12.55], [6.229, 2.314, 7.257], [2.319, 2.676, 15.024], [2.824, 3.998, 12.735], [0.662, 1.818, 6.731], [0.393, 9.435, 6.124], [3.767, 2.085, 8.192], [6.037, 2.273, 5.66], [2.039, 2.406, 6.155], [8.977, 3.139, 7.929], [6.831, 1.205, 8.258], [1.868, 1.073, 14.798], [0.237, 0.528, 5.825], [6.647, 10.227, 7.637], [4.456, 2.57, 5.519], [3.451, 2.866, 6.774], [10.212, 9.899, 10.931], [1.895, 8.942, 5.682], [10.353, 6.423, 14.03], [9.952, 2.892, 6.646], [6.951, 3.549, 5.148], [3.434, 4.455, 7.056], [9.718, 8.455, 5.531], [8.378, 7.651, 6.066], [4.067, 2.786, 10.867], [1.451, 2.89, 10.702], [3.227, 8.516, 6.537], [1.472, 6.627, 14.106], [8.434, 4.55, 11.895], [5.539, 0.202, 15.25], [3.613, 6.975, 6.21], [5.145, 5.681, 11.179], [2.816, 5.128, 10.269], [6.135, 9.835, 6.139], [8.788, 6.395, 10.046], [0.512, 7.299, 8.975], [10.307, 4.747, 14.276], [0.296, 9.447, 7.737], [5.799, 5.492, 6.514], [5.866, 6.197, 12.534], [1.233, 9.465, 10.284], [1.454, 0.114, 22.322], [5.289, 8.868, 21.843], [5.609, 7.098, 19.878], [0.086, 0.117, 23.795], [8.77, 8.524, 19.146], [9.291, 1.863, 23.423], [1.453, 7.114, 22.321], [9.291, 8.862, 23.425], [8.902, 5.839, 19.1], [8.283, 0.835, 16.246], [1.889, 2.081, 17.929], [1.197, 7.241, 20.24], [5.334, 7.116, 23.801], [4.888, 5.227, 19.682], [8.146, 0.113, 23.851], [7.912, 4.281, 18.341], [2.566, 1.864, 22.039], [6.102, 5.085, 15.816], [9.714, 3.557, 18.184], [0.475, 7.623, 17.839], [0.086, 7.116, 23.796], [8.146, 3.614, 23.849], [4.038, 8.862, 23.426], [6.702, 7.114, 22.327], [6.654, 0.039, 20.132], [0.038, 5.369, 21.838], [1.931, 4.732, 14.598], [7.814, 1.864, 22.039], [5.604, 4.635, 17.789], [4.81, 7.27, 13.257], [4.237, 10.003, 16.766], [1.453, 3.614, 22.322], [0.21, 8.923, 19.652], [8.145, 7.113, 23.852], [5.334, 0.115, 23.8], [7.815, 5.365, 22.038], [2.594, 0.284, 16.01], [5.64, 1.829, 19.548], [7.816, 8.863, 22.039], [5.334, 3.615, 23.801], [4.038, 5.363, 23.427], [10.18, 9.669, 12.501], [1.459, 3.492, 20.275], [4.039, 1.862, 23.428], [7.988, 10.209, 18.161], [4.029, 3.131, 19.515], [0.039, 8.868, 21.839], [5.288, 5.368, 21.844], [3.85, 5.757, 15.293], [0.086, 3.615, 23.794], [2.893, 3.614, 23.849], [3.666, 8.364, 15.543], [9.952, 0.157, 18.465], [6.505, 1.866, 16.208], [6.577, 3.778, 20.082], [6.703, 0.113, 22.328], [8.305, 8.912, 16.654], [7.581, 3.566, 15.854], [5.963, 9.56, 17.916], [2.894, 0.113, 23.85], [9.009, 7.256, 17.392], [0.038, 1.868, 21.837], [2.567, 8.864, 22.035], [1.401, 0.015, 20.217], [9.29, 5.363, 23.424], [6.702, 3.614, 22.327], [5.287, 1.869, 21.843], [2.392, 1.754, 19.781], [3.2, 5.593, 18.698], [2.893, 7.113, 23.849], [5.04, 9.077, 19.663], [2.566, 5.364, 22.037], [4.982, 3.245, 15.457], [6.278, 5.008, 13.647], [9.257, 9.616, 14.602], [4.072, 0.455, 19.827], [3.451, 3.459, 17.222], [4.229, 2.308, 13.413], [7.251, 1.976, 18.23], [4.848, 1.498, 17.485], [10.326, 1.783, 17.14], [7.786, 5.742, 16.867], [0.482, 5.241, 19.515], [2.496, 7.012, 17.189], [3.534, 8.748, 18.256], [5.97, 7.078, 15.606], [9.664, 7.336, 15.174], [0.268, 0.913, 15.02], [8.235, 3.574, 13.68], [3.247, 9.577, 11.734], [1.748, 4.902, 16.554], [5.038, 0.247, 12.677]]}, "structure_after_r2SCAN": {"cell_angstrom": [10.5, 10.5, 29.0], "elements": "O O Si Si O O O O O Si O O O Si Si Si O O Si O Si O O Si O Si O Si O O O O O O O Si Si O Si O Si Si Si O O O Si Si O Si O O O O Si O O Si O O O O O O Si O O O O O Si O Hf O O O O Hf Hf Hf O O O O O Hf O Hf O Hf O O O O Hf Hf O O Hf O O O Hf Hf Hf O O O O Hf O O Hf O O Hf Hf O O O O O O O O Hf O Hf O O O O Hf O O O Hf Hf O Hf O O Hf O O O Ho O Ho Ho O O Ho O Ho Ho O O O O Ho Ho O O", "tags": "01011100010100111110101100111011011000000010000101000001101110110101001122121222111121212111222212121112122211222112112212211112111212212221121211111111111111111111", "positions_angstrom": [[4.548, 9.423, 6.19], [9.838, 3.412, 9.279], [1.286, 8.733, 8.799], [0.27, 2.149, 9.735], [7.348, 9.372, 13.255], [3.61, 0.137, 9.926], [8.358, 1.677, 8.36], [8.595, 7.397, 7.653], [8.01, 4.345, 7.465], [3.915, 6.14, 10.112], [7.079, 8.586, 5.7], [2.449, 0.551, 13.02], [4.397, 6.359, 8.576], [4.321, 5.8, 7.08], [4.47, 6.812, 14.636], [6.19, -0.09, 13.383], [9.174, 8.897, 9.934], [7.273, 6.609, 12.006], [8.598, 5.845, 11.424], [0.946, 1.65, 8.342], [9.375, 7.493, 9.081], [2.76, 8.645, 8.111], [5.954, 1.37, 9.603], [2.708, 3.614, 11.026], [8.089, 6.135, 5.474], [7.242, 4.876, 6.12], [10.018, 0.939, 10.532], [4.321, 1.491, 9.592], [6.708, 1.502, 13.526], [6.336, 0.711, 5.218], [3.39, 7.491, 10.742], [9.858, 6.443, 12.277], [6.229, 2.314, 7.257], [2.299, 2.364, 14.768], [2.848, 3.847, 12.633], [0.662, 1.818, 6.731], [0.393, 9.435, 6.124], [3.767, 2.085, 8.192], [6.037, 2.273, 5.66], [2.039, 2.406, 6.155], [8.977, 3.139, 7.929], [6.831, 1.205, 8.258], [1.758, 0.804, 14.464], [0.237, 0.528, 5.825], [6.647, 10.227, 7.637], [4.456, 2.57, 5.519], [3.451, 2.866, 6.774], [10.154, 9.83, 10.882], [1.895, 8.942, 5.682], [10.289, 6.132, 13.796], [9.952, 2.892, 6.646], [6.951, 3.549, 5.148], [3.434, 4.455, 7.056], [9.718, 8.455, 5.531], [8.378, 7.651, 6.066], [4.001, 2.582, 10.832], [1.38, 2.761, 10.735], [3.227, 8.516, 6.537], [1.384, 6.341, 14.052], [8.443, 4.272, 11.664], [5.426, -0.146, 14.89], [3.613, 6.975, 6.21], [5.152, 5.442, 10.965], [2.788, 4.934, 10.135], [6.135, 9.835, 6.139], [8.78, 6.244, 9.888], [0.512, 7.299, 8.975], [10.207, 4.453, 14.013], [0.296, 9.447, 7.737], [5.799, 5.492, 6.514], [5.889, 5.868, 12.335], [1.2, 9.466, 10.264], [1.358, -0.357, 21.866], [5.193, 8.398, 21.386], [5.587, 6.65, 19.454], [-0.011, -0.353, 23.338], [8.677, 8.098, 18.773], [9.195, 1.393, 22.966], [1.357, 6.643, 21.864], [9.195, 8.392, 22.968], [8.862, 5.414, 18.699], [8.212, 0.408, 15.869], [1.811, 1.648, 17.505], [1.124, 6.767, 19.766], [5.238, 6.646, 23.344], [4.831, 4.789, 19.278], [8.05, -0.357, 23.394], [7.86, 3.866, 17.969], [2.47, 1.393, 21.582], [6.052, 4.681, 15.505], [9.642, 3.113, 17.855], [0.375, 7.285, 17.388], [-0.01, 6.646, 23.339], [8.049, 3.144, 23.393], [3.942, 8.392, 22.969], [6.606, 6.644, 21.87], [6.565, -0.425, 19.699], [-0.058, 4.899, 21.381], [1.796, 4.399, 14.406], [7.718, 1.394, 21.582], [5.579, 4.172, 17.436], [4.814, 6.883, 13.064], [4.1, 9.652, 16.414], [1.357, 3.144, 21.865], [0.133, 8.47, 19.212], [8.049, 6.642, 23.395], [5.238, -0.355, 23.343], [7.718, 4.894, 21.581], [2.451, -0.132, 15.582], [5.545, 1.387, 19.14], [7.72, 8.393, 21.582], [5.238, 3.145, 23.345], [3.942, 4.893, 22.971], [10.12, 9.532, 12.428], [1.371, 3.033, 19.824], [3.942, 1.392, 22.971], [7.877, 9.78, 17.812], [3.94, 2.702, 19.116], [-0.057, 8.398, 21.382], [5.192, 4.898, 21.387], [3.72, 5.374, 15.07], [-0.011, 3.145, 23.337], [2.797, 3.144, 23.393], [3.568, 7.986, 15.239], [9.854, -0.288, 18.044], [6.437, 1.467, 15.864], [6.508, 3.317, 19.672], [6.607, -0.358, 21.871], [8.095, 8.489, 16.311], [7.549, 3.149, 15.548], [5.83, 9.173, 17.494], [2.798, -0.357, 23.393], [8.901, 6.868, 17.009], [-0.058, 1.398, 21.38], [2.471, 8.394, 21.578], [1.319, -0.439, 19.762], [9.194, 4.893, 22.967], [6.606, 3.144, 21.87], [5.191, 1.399, 21.387], [2.314, 1.3, 19.349], [3.181, 5.172, 18.272], [2.796, 6.643, 23.392], [4.946, 8.615, 19.231], [2.47, 4.894, 21.58], [4.934, 2.876, 15.142], [6.265, 4.605, 13.366], [9.099, 9.324, 14.386], [3.987, 0.004, 19.388], [3.372, 3.1, 16.895], [4.179, 2.045, 13.196], [7.176, 1.502, 17.86], [4.742, 1.131, 17.103], [10.233, 1.369, 16.808], [7.752, 5.317, 16.482], [0.432, 4.77, 19.042], [2.394, 6.636, 16.838], [3.413, 8.335, 17.883], [5.853, 6.665, 15.419], [9.488, 7.02, 14.865], [0.153, 0.738, 14.675], [8.202, 3.202, 13.396], [3.198, 9.444, 11.542], [1.574, 4.502, 16.36], [4.968, 0.014, 12.357]]}, "notes_on_the_results": {"known_limit": "Where our DFT code holds a lanthanide's 4f shell in the core, it uses pslibrary's PAW files with an added f projector. That projector was set by agreement with VASP, so a repeat in VASP isn't wholly independent. "}, "run_times": ["melt and quench of 2 cells with the learned potential PET-MAD, 64 runs (164 atoms): 2,412 to 5,199 s each on 4 vCPUs (AMD EPYC, Intel Xeon).", "r²SCAN relaxation in our DFT code, 128 runs (164 atoms): 117 to 1,041 s each on 16 vCPUs (AMD EPYC, Intel Xeon).", "HSE06 single point in our DFT code, 4 runs (164 atoms): 493 to 879 s each on 16 vCPUs (AMD EPYC, Intel Xeon)."]}